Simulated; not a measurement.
{"formula": "Fe2P3S", "space_group": "Pm", "property": "Bader charges", "method": {"name": "r²SCAN, with Bader's analysis of the density", "program": "our DFT code", "known_error": "In our tests on over 100 crystals, our DFT code's and VASP's mean charges of an element differed by 0.01 e in the median, and by about 0.3 e at most, in perchlorates, where our DFT code's match a calculation with all the electrons."}, "notes": ["Sites are numbered by element in the order of the structure's list, and are given only where an element's atoms differ by 0.05 e or more.", "A Bader charge is not an oxidation state: in a salt it's usually smaller, and in an alloy it also counts how the atoms share the space.", "Our own script averages the atoms' charges, and gives any maximum of the density on a bond between two like atoms of a non-metal or metalloid to those atoms.", "Electrons between the atoms, as in an electride, count as an atom's unless the density has a maximum there.", "The remaining notes are on the crystal's structure and ground state.", "r²SCAN can give a metal moments that are too large, or that the real one lacks, and can choose the wrong order."], "caution": "The crystal's structure or ground state is in some doubt; see the notes after the results.", "values": {"mean_charges_e": {"Fe": 0.5, "P": -0.14, "S": -0.56}, "charges_of_unlike_sites_e": {"Fe1": 0.55, "Fe2": 0.45, "P1": -0.21, "P2": -0.21, "P3": -0.02}, "mean_basin_volumes_Å3": {"Fe": 9.5, "P": 14.6, "S": 15.4}}, "structure": {"cell": {"a": 4.801, "b": 2.915, "c": 5.587, "beta": 90.3}, "sites": [["Fe", "1a", 0, 0, 0], ["Fe", "1b", 0.495, 0.5, 0.4967], ["P", "1a", 0.1712, 0, 0.6271], ["P", "1a", 0.8221, 0, 0.3699], ["P", "1b", 0.6775, 0.5, 0.8622], ["S", "1b", 0.322, 0.5, 0.1233]], "relaxed_in": "r²SCAN", "starting_structure": "a calculated one from the Open Quantum Materials Database"}, "ground_state": {"method": "r²SCAN", "program": "our DFT code", "energy_above_hull_meV_per_atom": 44, "magnetic_order": "ferrimagnetic", "kind_of_order_is_decided_in_this_method": false}, "notes_on_the_results": {"notes": ["The remaining notes are on the crystal's structure and ground state.", "The magnetic order is undecided, since the lowest states are too close to rank with confidence."]}, "run_times": {"this_property": ["Our DFT code, r²SCAN single point with Bader charges (6 atoms, 1,080 k-points, spin-polarised): 57 s on 16 vCPUs (AMD EPYC)."]}}